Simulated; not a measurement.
{"formula": "ScIrZnGa", "space_group": "F-43m", "property": "relaxed structure and formation energy", "method": {"name": "r²SCAN", "program": "dft", "known_error": "On alloys and other crystals with few anions or none in our tests, it missed measured formation enthalpies by 0.05 eV per atom and volumes by 1.5% on average. Its competing phases and elements may have used any of our builds. Put on one zero, their energies agreed within 0.13 meV per atom in nine of ten, but about one magnetic run in fifty ended in another state."}, "notes": ["A learned potential took the relaxation's first steps, and DFT finished it. No distortion of lower symmetry was looked for, except any that an order of spins or orbitals brings, so the crystal may be unstable against one.", "The values with spin–orbit coupling rest on a further run, with no atom moved. All the others leave it out.", "The hull is built from a list of measured and predicted phases of these elements, in the same method. Most of those were relaxed by a learned potential and then loosely by DFT, which in a few left the potential's cell as it was.", "In our tests the cohesive energies of 22 transition metals missed by 0.4 eV per atom on average, and a compound carries its elements' errors in proportion.", "The states at the Fermi level are averaged over about 0.1 eV.", "The formation energy is relative to hcp Sc (ferromagnetic in r²SCAN, unlike the real metal; the moments lower that metal by about 40 meV per Sc atom), fcc Ir, hcp Zn and α-Ga.", "Our list of phases has no other structure of this formula, so none was compared."], "values": {"formation_energy_eV_per_atom": -0.666, "energy_above_hull_meV_per_atom": 92, "cohesive_energy_eV_per_atom": 4.53, "band_gap_eV": 0.0, "states_at_fermi_level_per_eV_per_atom": 0.3, "unenhanced_sommerfeld_coefficient_mJ_per_K2_per_mol_of_atoms": 0.7, "density_g_per_cm3": 10.26, "volume_Å3_per_atom": 15.06, "magnetic_order": "none", "formation_energy_with_spin_orbit_eV_per_atom": -0.66, "band_gap_with_spin_orbit_eV": 0.0, "states_at_fermi_level_with_spin_orbit_per_eV_per_atom": 0.3, "dimensions_of_bonding": 3, "is_polar": false, "nearest_neighbours_Å": {"Ir–Zn": 2.69, "Sc–Ga": 2.69, "Sc–Zn": 2.69}, "neighbours": {"Sc": "4 Zn at 2.69 Å, 4 Ga at 2.69 Å and 6 Ir at 3.11 Å", "Ir": "4 Zn at 2.69 Å, 4 Ga at 2.69 Å and 6 Sc at 3.11 Å", "Zn": "4 Sc at 2.69 Å, 4 Ir at 2.69 Å and 6 Ga at 3.11 Å", "Ga": "4 Sc at 2.69 Å, 4 Ir at 2.69 Å and 6 Zn at 3.11 Å"}, "lowest_mixture_of_other_formulas": [{"formula": "Sc6Ir5Ga7", "space_group": "P6_3/mcm", "share_of_atoms": 0.529, "formation_energy_eV_per_atom": -0.943, "structure_is_from": "OQMD"}, {"formula": "ScIrZn4", "space_group": "F-43m", "share_of_atoms": 0.353, "formation_energy_eV_per_atom": -0.517, "structure_is_from": "Alexandria"}, {"formula": "ScIr2Ga", "space_group": "Fm-3m", "share_of_atoms": 0.059, "formation_energy_eV_per_atom": -0.872, "structure_is_from": "the Materials Project"}, {"formula": "IrZnGa2", "space_group": "P4_2/mnm", "share_of_atoms": 0.059, "formation_energy_eV_per_atom": -0.432, "structure_is_from": "our own calculations"}], "energy_above_that_mixture_meV_per_atom": 92}, "structure": {"cell": {"a": 6.222}, "sites": [["Sc", "4a", 0, 0, 0], ["Ir", "4b", 0.5, 0.5, 0.5], ["Zn", "4c", 0.25, 0.25, 0.25], ["Ga", "4d", 0.75, 0.75, 0.75]], "relaxed_in": "r²SCAN", "before_relaxation": {"source": "a calculated one from the Alexandria database", "space_group": "F-43m", "cell": {"a": 6.276}, "sites": [["Sc", "4a", 0, 0, 0], ["Ir", "4b", 0.5, 0.5, 0.5], ["Zn", "4c", 0.25, 0.25, 0.25], ["Ga", "4d", 0.75, 0.75, 0.75]]}}, "notes_on_the_results": {"notes": ["No lower state came from starting with parallel spins."]}, "run_times": {"relaxation_and_ground_state": ["The learned potential PET-MAD, first guess at the structure, which DFT may not use (4 atoms): 12 s on 4 vCPUs (AMD EPYC).", "r²SCAN single point, 4 runs (4 atoms): from 5 s (5×5×5 k-mesh, spin-polarised) to 6 s (8×8×8 k-mesh, spin-polarised, light settings) on 4 vCPUs, summing to 21 s.", "r²SCAN relaxation, 2 runs (4 atoms, 4 steps): 8 s (9×9×9 k-mesh) and 16 s (15×15×15 k-mesh) on 4 vCPUs (AMD EPYC).", "r²SCAN single point with band energies (4 atoms, 9×9×9 k-mesh, bands at 132 k-points): 9 s on 4 vCPUs (Intel Xeon).", "r²SCAN single point with density of states (4 atoms, 13×13×13 k-mesh): 9 s on 4 vCPUs (AMD EPYC).", "r²SCAN+SOC single point with density of states (4 atoms, 13×13×13 k-mesh): 9 s on 16 vCPUs (AMD EPYC).", "Together these used 7.4 vCPU-minutes."]}}